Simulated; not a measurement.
{"step": "CH2CH* → C2H2* + H*", "face": "CoSi(100)", "about": "Part of a network of reactions for the thermal atomic layer deposition of CoSi on itself. The slab was cut from the crystal at rev-vdW-DF2's lattice (a = 4.419 Å), and is 7.5 Å thick, with its lowest 50% of atoms held and Co and Si outermost. In rev-vdW-DF2 it had the lowest surface energy, by only 1 to 3%, of 29 endings of 6 low-index faces that aren't polar, each in its smallest cell, at chemical potentials midway between those of the film's equilibria with its two neighbouring solids. In rev-vdW-DF2's tests of this slab with Cl, CO and an adatom, a finer k-mesh than the energies' moved an energy of adsorption by up to 0.008 eV (0.5%), a wider cell (where the site was the same) by 0.005 eV (0.3%), and more held layers by 0.01 eV (0.7%), where the percentages are of those energies' mean size. The clean slab has no moment in rev-vdW-DF2, but r²SCAN+rVV10 has a magnetic state that is 20 meV an atom lower, which isn't used.", "method": "Plane-wave PAW DFT in our DFT code. rev-vdW-DF2 made the structures and vibrations, from starts that learned potentials proposed, and r²SCAN+rVV10, optB88-vdW and RPBE are single points on those structures. optB88-vdW is close kin to rev-vdW-DF2, so their agreement shows little, and RPBE has no dispersion, so it binds large fragments too weakly. A star marks what is adsorbed. Each fragment is alone in its cell on a clean face, where a film that grows is crowded and rough. Energies are electronic, with no zero-point energy unless they say so. The slab is Co48Si48, with its lowest 48 atoms held, in a cell of 1.17 nm² by 22.5 Å, with a dipole correction. Its k-mesh is 2×2 shifted for structures and 3×3 for energies, which are extrapolated from a Gaussian smearing of 0.2 eV. Each energy had a search for lower electronic states. rev-vdW-DF2's also tested for a magnet, and the other methods have spin only where it found one. Wavenumbers are with the slab held still, so by the reduced mass the stretch of a bond to one of its atoms is too low, by up to about half where that atom is much the lighter. Reactants and products are each at their lowest found, and apart, from runs that aren't among those timed here. Atoms count as bonded within 1.22 times the sum of their covalent radii plus 0.1 Å, and hollows of different stacking aren't told apart.", "search": "The learned potential PET-MAD began 18 scans and 40 guesses with the bonds half made, and refined the lowest, which it also tried at 24 other places. Another learned potential climbed from 32 copies of the lowest tops. DFT tried 4 of the lowest paths, and a lower one may exist. Moves between sites and conformers are taken to be faster than the step. One calculator jumped between all these structures, which is the likely cause of any warning on its trajectory's energy.", "known_errors": ["Against 15 barriers of small molecules on Ru, Rh, Ir and NiAl, derived from measurements (three are those of functionals that match molecular beams, one of them RPBE), the mean absolute error was 0.41 eV (46% of the mean size) in rev-vdW-DF2, 0.50 (55%) in r²SCAN+rVV10, 0.35 (39%) in optB88-vdW and 0.16 (18%) in RPBE. On average rev-vdW-DF2 put the 7 from the gas 0.56 eV (77%) too low, the 5 splittings on the surface 0.29 eV (31%) too low and the 3 recombinations 0.28 eV (22%) too high. In rev-vdW-DF2, 29 differences between them of over 0.2 eV (0.87 on average) were 58% off, and 86% had the right sign. So rev-vdW-DF2 missed our pass mark (0.2 eV and 25%, with differences under 50% off and 85% right in sign). RPBE met it. Trends between faces are barely tested. No measured case had a halogen, a precursor or a large ligand, or was on Mo or a silicide.", "A random 162 steps were searched again on PET-MAD alone, about three times as hard and from another seed. In rev-vdW-DF2 its top was over 0.1 eV lower (about 14% of a typical barrier) in 24, and that much higher in 11. Only 10 of the lower ones were converged saddles that lead to the products, and those were at most 0.5 eV lower.", "As a test of the program alone, VASP made r²SCAN+rVV10 single points on the same structures for 1099 steps of smaller fragments without spin. Its barriers differed from our DFT code's by a mean 0.004 eV (0.6% of their mean size), and by at most 0.03."], "outcome": "The top is a saddle that was converged on DFT's forces, with a negative curvature along its mode. DFT relaxations from its two sides gave the structures before and after it. Those could stop at 0.05 eV/Å, so either may be a shelf and no true minimum.", "top_above_the_reactants_eV": {"r²SCAN+rVV10": 1.38, "optB88-vdW": 1.57, "RPBE": 1.59}, "reaction_energy_eV": {"rev-vdW-DF2": 0.82, "r²SCAN+rVV10": 0.84, "optB88-vdW": 0.91, "RPBE": 0.97, "range": "0.15 eV, 17% of their mean size (0.09 eV without RPBE)", "signs": "agree"}, "rates": {"about": "By transition-state theory, at kT/h over the highest in free energy of the top and the two sides, with no tunnelling, diffusion or count of equivalent paths. Where two fragments meet, a constant is per site, and is to be multiplied by both coverages. The adsorbate's atoms vibrate harmonically on a rigid slab, with imaginary modes and those under 50 cm⁻¹ raised to that, which understates the entropy of what is loosely bound.", "°C": [200, 300, 400], "forward": {"rev-vdW-DF2_zero_point_change_to_the_top_eV": -0.15, "rev-vdW-DF2_prefactor_over_the_top_at_300_°C_per_s": "5.5e+12", "log10_rate_constant_per_s": {"rev-vdW-DF2": [-1.0, 1.4, 3.2], "r²SCAN+rVV10": [-0.4, 2.0, 3.6], "optB88-vdW": [-2.4, 0.3, 2.2], "RPBE": [-2.6, 0.2, 2.1], "range": [2.2, 1.8, 1.5], "range_without_RPBE": [2.0, 1.7, 1.4]}}, "backward": {"rev-vdW-DF2_zero_point_change_to_the_top_eV": -0.01, "rev-vdW-DF2_prefactor_over_the_top_at_300_°C_per_s": "8.8e+12", "log10_rate_constant_per_s": {"rev-vdW-DF2": [6.4, 7.6, 8.4], "r²SCAN+rVV10": [7.3, 8.3, 9.0], "optB88-vdW": [6.0, 7.2, 8.1], "RPBE": [6.4, 7.6, 8.4], "range": [1.3, 1.1, 0.9], "range_without_RPBE": [1.3, 1.1, 0.9]}}}, "in_rev-vdW-DF2": {"apart": {"CH2CH*": "C to 1 Co and 1 Si; C to 1 Co", "C2H2*": "C to 1 Co and 1 Si; C to 2 Co", "H*": "H to 1 Co and 1 Si"}, "along_the_path": {"before": {"eV_against_the_top_on_the_structures_mesh": -1.37, "parting_C3–H4_Å": 1.09, "bonded": "C to 1 Co and 1 Si; C to 1 Co"}, "top": {"eV_against_the_top_on_the_structures_mesh": 0.0, "parting_C3–H4_Å": 1.46, "bonded": "C to 1 Co and 1 Si; C to 2 Co; H to 1 Co"}, "after": {"eV_against_the_top_on_the_structures_mesh": -0.47, "parting_C3–H4_Å": 2.74, "bonded": "C to 1 Co and 1 Si; C to 2 Co; H to 1 Co and 1 Si"}}, "at_the_top": {"bonds_to_the_slab_Å": {"C1–Si(s)": [1.83], "C1–Co(s)": [2.08], "C3–Co(s)": [1.97, 2.09], "H4–Co(s)": [1.56]}, "own_bonds_Å": {"C1–H2": 1.09, "C3–H5": 1.1}, "bader_charge_e": -1.08, "bader_charges_e": {"C1": -0.83, "H2": 0.05, "C3": -0.31, "H4": -0.06, "H5": 0.06}, "work_function_eV": {"clean": 4.79, "with_it": 4.54}, "d_band_centre_of_the_bonded_atoms_when_clean_eV": -1.2, "largest_move_of_a_slab_atom_Å": 0.27, "wavenumbers_cm-1": "594i 231 320 355 534 633 711 789 943 1025 1118 1186 1781 2970 3035", "structure_Å": "C1 0.00 0.00 1.43; H2 -0.54 -0.14 2.37; C3 0.96 1.04 1.18; H4 0.12 2.22 1.22; H5 1.57 1.51 1.97; Si(s) 0.38 -1.09 0.00; Co(s) -0.60 1.46 0.07; Co(s) 1.87 0.74 -0.68"}}, "run_times": ["a search for a fragment's poses with the learned potential PET-MAD (101 atoms): 298 s on 16 vCPUs (AMD EPYC).", "a search for a step's saddles with the learned potential PET-MAD (101 atoms): 581 s on 16 vCPUs (AMD EPYC).", "rev-vdW-DF2 search for a saddle and its ends in our DFT code, with the learned potential PET-MAD choosing the steps, 2 runs (101 atoms): 410 to 1,073 s each on 16 vCPUs (AMD EPYC).", "rev-vdW-DF2 relaxation of a slab in our DFT code (96 atoms): 26 s on 16 vCPUs (AMD EPYC).", "rev-vdW-DF2 single point on a slab in our DFT code, with a search for lower electronic states, 3 runs (96 to 101 atoms): 20 to 675 s each on 16 vCPUs (AMD EPYC).", "r²SCAN+rVV10 single point on a slab in our DFT code, with a search for lower electronic states, 2 runs (96 to 101 atoms): 140 to 272 s each on 16 vCPUs (AMD EPYC).", "optB88-vdW single point on a slab in our DFT code, with a search for lower electronic states, 2 runs (96 to 101 atoms): 38 to 91 s each on 16 vCPUs (AMD EPYC).", "RPBE single point on a slab in our DFT code, with a search for lower electronic states, 2 runs (96 to 101 atoms): 33 to 69 s each on 16 vCPUs (AMD EPYC).", "searches for saddles and their ends with a learned potential, and not DFT (101 atoms): 6 s on one shared H100.", "rev-vdW-DF2 force constants of an adsorbate by finite differences in our DFT code (101 atoms): 787 s on 16 vCPUs (AMD EPYC)."]}